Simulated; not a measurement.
{"film": "amorphous Ga–Zn oxide (Ga:Zn = 1:2)", "defect": "one added H", "method": "Plane-wave PAW DFT in VASP 6.6.1, with the potentials In_d, Ga_d_GW, Zn, O and H, at 450 eV, in a periodic amorphous cell of about 72 metal atoms, made self-consistent at the one k-point (¼, ¼, ¼). Each run begins with a rough one in PBEsol, which in a charged cell gives a BRMIX warning, as it starts from neutral atoms. Every run is a single point at a structure that r²SCAN relaxed in our DFT code, in a cell that a learned potential had quenched. A defect's structure is a minimum from a search about one site. It needn't be the lowest there, nor its charge the stable one. The cell has one defect for about 100 O, and a uniform background cancels any charge. Its O are matched to the perfect film's by the least movement, which also names any vacant site, and a distance from the defect is from the nearest of that site and its H. r²SCAN and LAK are meta-GGAs, and HSE06 is a screened hybrid. A shift is a core electron's binding energy, as XPS sees it, less its element's mean in the perfect cell. An initial-state shift has no hole, and is that of the depth of r²SCAN's 1s level, for the metals too. A shift with the hole comes from the cost in total energy of taking an electron from one atom's O 1s, In 3d, Ga 2p or Zn 2p shell and out of the cell, while the valence electrons relax, without spin, and the atoms and the other core electrons are held. That cost less the 1s level's depth is set against its mean over eight O, or two atoms of that metal, drawn at random from the perfect cell, and the difference is added to the initial-state shift. A defect's cell is aligned with the perfect one on the levels of the half of the atoms that lie furthest from the defect. The atoms described are any hydroxyl's O, the nearest metal to any H on metal and, where electrons are trapped, the nearby metal or pair of metals whose spheres gain most s electrons in r²SCAN. Beside an H, those must also match the metals that hold the electrons in our DFT code. If that leaves no O or no metal, the most changed one is added, which is that within 4 Å whose 1s level the defect moves most, up or down. In, Ga and Zn count as bonded to O within 2.65, 2.35 and 2.5 Å, and to H within 2.45, 2.2 and 2.25, and H to O within 1.3.", "film's_making": "The film is modelled by 7 cubic, periodic and stoichiometric cells of 156 atoms, with no surface and no hydrogen of their own. A learned potential cooled each from a melt, at 30 K/ps from 1,900 to 700 K, at no pressure. Most compositions were cooled more slowly, but those like this one then tend to crystallise. 1 more of this film's cells was dropped for beginning to crystallise. r²SCAN relaxed the cells to zero pressure, though a cube keeps a shear stress of about 1 GPa, and aged them: it put a vacancy (neutral, and +2) or a proton at each O, or a hydride beside each metal atom, relaxed, undid that and relaxed again, and kept any form that was over 0.04 eV lower with no O–O or metal–metal bond. A wider search can still find lower ones. A sputtered or ALD film isn't made so, and its structure may differ.", "known_errors": "An initial-state shift can have the wrong sign beside a defect: in our first 450 or so defects, r²SCAN's hole added 0.4 to 1.0 eV at a hydroxyl, and took 0.3 to 1.0 eV from a metal with trapped electrons, 0.2 ± 0.1 from a hydride's metal and 0.1 ± 0.2 from an O beside a vacancy. Beside a charged defect that was alone, with no free carriers, the shifts would be roughly 0.2 eV higher for each positive charge and lower for each negative one, which can be 100% of them, and that isn't added. The few drawn atoms leave the zero of the shifts with a hole unsure by about 0.04 eV, or 8% of a shift of 0.5 eV. In five defects' cells, a cutoff of 600 eV or four k-points moved r²SCAN's shifts by at most 0.01 eV, or 2% of their mean size. Between gases, such shifts were within about 5% of those of PySCF with all electrons, though each metal had only two or three gases. No larger cell was tried, and no second code has repeated a film.", "lab_check": "Against hydroxyls' measured O 1s shifts in eight crystalline hydroxides and oxyhydroxides, r²SCAN's were 14% (0.16 eV) off on average, mostly too small, which passes our bar of 25%. LAK's and HSE06's were 12% off. In amorphous InGaZnO₄, ZnGa₂O₄ and ZnAl₂O₄, seven separations of O 1s from a metal's line, less the same in that metal's own oxide, were 92% (0.23 eV) off in r²SCAN, which misses that bar, though the sources themselves scatter by 0.1 to 0.3 eV. The shifts of metal–metal bonds in GaSe and InSe had the right sign and were 33% too small, but are too few for a test. No shift at a vacancy or a hydride was checked.", "series": "XPS shifts: added H atoms in amorphous Ga–Zn oxide (Ga:Zn = 1:2)", "cell": {"name": "cell 5, site 113", "atoms_with_no_defect": "Ga24 Zn48 O84", "side_Å": 12.67, "film's_density_g/cm³": 5.14}, "charge": "+1", "hydrogen_is": "a hydroxyl", "atoms_within_4_Å_of_the_defect_or_described_below,_by_their_numbers_in_this_cell,_xyz_in_Å": "H 156: 0.00 0.00 0.00; O 105: 0.17 -0.80 0.62; O 113: -0.33 1.33 -0.66; Ga 14: 0.92 0.32 1.98; Ga 22: -0.84 0.59 -2.22; Zn 56: -1.78 -1.79 -0.04; O 129: 2.08 1.30 0.96; Zn 31: 1.17 -2.41 -0.02; O 114: -2.23 -0.57 -1.65; O 134: -0.50 1.45 2.40; Zn 44: 1.35 2.42 -0.70; Zn 32: -1.13 2.56 0.65; Zn 64: 3.05 0.12 -0.37; O 154: 0.34 -0.46 -3.14; O 142: -2.37 -1.35 1.76; O 82: -0.56 -3.19 -0.76; O 72: 2.76 -1.75 -0.80; O 98: 2.63 1.45 -1.79; Zn 28: -2.11 0.43 2.88; O 75: 1.49 -0.90 3.25; O 80: 0.37 3.82 0.18", "atoms": [{"line": "O 1s of atom 105", "is": "a hydroxyl's O", "neighbours_(and_how_many_O_each_metal_has)": "Ga at 1.92 Å (4 O), Zn at 2.01 Å (4 O), Zn at 2.28 Å (5 O); H at 1.025 Å", "from_the_defect_Å": 1.02, "in_the_perfect_film": "Ga at 1.80 Å (4 O), Zn at 1.91 Å (4 O), Zn at 1.92 Å (4 O)", "moved_from_there_Å": 0.28, "initial-state_shift_in_r²SCAN_eV": 0.64, "of_which_the_change_from_the_perfect_film_eV": 1.44, "shift_with_the_hole_eV": {"r²SCAN": 1.1, "LAK": 1.21, "HSE06": 1.12}}, {"line": "Ga 2p of atom 14", "is": "the most changed metal within 4 Å", "neighbours": "O at 1.83, 1.85, 1.87 and 1.92 Å; nearest metal Ga at 3.13 Å", "from_the_defect_Å": 2.21, "in_the_perfect_film": "O at 1.80, 1.84, 1.88 and 1.90 Å; nearest metal Zn at 3.11 Å", "moved_from_there_Å": 0.16, "initial-state_shift_in_r²SCAN_eV": 0.39, "of_which_the_change_from_the_perfect_film_eV": 0.58, "shift_with_the_hole_eV": {"r²SCAN": 0.38, "LAK": 0.4, "HSE06": 0.42}}], "other_atoms_within_4_Å": {"columns": "the atom (and its neighbours), its distance from the defect in Å, its initial-state shift in r²SCAN, and the change in that from the perfect film, in eV", "rows": ["O 113 (GaZn2) 1.52 -0.04 0.63", "Ga 22 (4 O) 2.45 0.12 0.21", "Zn 56 (5 O, was 4 O) 2.53 0.44 0.36", "O 129 (GaZn3) 2.64 -0.10 0.12", "Zn 31 (4 O) 2.68 0.14 0.41", "O 114 (Ga2Zn2) 2.83 0.82 0.01", "O 134 (GaZn3) 2.85 0.64 0.20", "Zn 44 (4 O) 2.86 -0.08 0.25", "Zn 32 (4 O) 2.87 0.21 0.23", "Zn 64 (4 O) 3.08 0.07 0.05", "O 154 (GaZn2) 3.19 0.27 0.07", "O 142 (GaZn3) 3.24 0.31 0.22", "O 82 (GaZn3) 3.33 0.57 0.28", "O 72 (GaZn3) 3.37 0.36 0.09", "O 98 (Zn4) 3.49 0.16 0.08", "Zn 28 (4 O) 3.60 0.21 0.15", "O 75 (Ga2Zn) 3.69 0.47 0.29", "O 80 (GaZn3) 3.84 -0.05 0.18"]}, "initial-state_shifts_in_r²SCAN_of_the_cell's_83_O_other_than_a_hydroxyl's": {"mean_change_from_the_perfect_film_of_the_11_within_4_Å_eV": 0.2, "greatest_eV": {"here": 0.82, "at_the_same_sites_in_the_perfect_film": 0.82}, "number_over_+0.8_eV": {"here": 1, "at_the_same_sites_in_the_perfect_film": 1}}, "rough_addition_to_the_shifts_beside_the_defect_if_it_were_alone,_with_no_background_or_free_carriers,_as_a_point_charge_in_the_film's_calculated_static_permittivity_eV": 0.25, "mean_seconds_for_one_hole_on_16_vCPUs,_with_the_last_two_starting_from_r²SCAN's_orbitals": {"the start in PBEsol": 279, "r²SCAN": 321, "LAK": 345, "HSE06": 2554}, "run_times": ["r²SCAN ground state, with core levels and field gradients, in VASP, 2 runs (156 to 157 atoms): 554 to 606 s each on 16 vCPUs (AMD EPYC).", "single points with a core hole in r²SCAN, then LAK, then HSE06, in VASP, 2 runs (157 atoms): 3,176 to 3,827 s each on 16 vCPUs (AMD EPYC, Intel Xeon).", "LAK ground state, with core levels and field gradients, in VASP (157 atoms): 573 s on 16 vCPUs (AMD EPYC).", "HSE06 ground state, with core levels and field gradients, in VASP (157 atoms): 2,375 s on 16 vCPUs (Intel Xeon)."]}